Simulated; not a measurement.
{"material": "amorphous SiO₂/largely crystalline HfO₂ with an oxide layer of 50% La and 50% Pa", "family": "dipole layers between amorphous silica and largely crystalline hafnia", "design": {"dopant": "La", "codopant": "Pa", "share": 50}, "added_cations_1e14_per_cm2": {"La": 3.63, "Pa": 3.63}, "method": "Learned potentials made this structure. NEP89 quenched the two films, and PET-MAD relaxed them, and then, with every mass set to 25 u, melted the middle of the stack at 5000 K, held it at 3200 K for 4.5 ps, cooled it to 1400 K in 9 ps and then to 100 K, and relaxed it. r²SCAN at 500 eV (PAW, Γ point, dipole correction) then relaxed it for up to 12 steps, towards 0.12 eV/Å. Atoms tagged 0 stayed where the potentials put them, and those tagged 2 moved as one body. The undoped stacks' and crystalline oxides' values were calculated beforehand in the DFT code, with the same PAW files. A threshold shift is the vacuum step of a blank, which is the same stack with a layer of HfO₂, less this stack's.", "check_against_measurements": "This method missed its check: for six elements, differences between mean shifts were 0.32 V off, where 0.25 was allowed and predicting no change gives 0.44. That supports a large change's direction, and not its size. The other quantities are unchecked. No measured shift was compared for Pa.", "limits": "There is no silicon channel, gate metal or fixed charge, and the layer was put at the interface by hand. The potentials have no explicit long-range electrostatics. PET-MAD's energies favour large dipoles more than r²SCAN's do, so it probably exaggerates differences between layers. The slab's free faces can set its gap. The melt's height is fixed by an assumed volume for each oxide, which the added thickness mostly repeats.", "note": "This is one small glass. Its step scatters from glass to glass by 0.6 to 1.2 V, depending on the layer, so only the mean of many is a prediction. A state's shares are as the DFT code divides it among the atoms, and another division would give other shares.", "zero_of_the_shifts": "The blank only adds HfO₂ to HfO₂, which should shift nothing, yet its vacuum step lies 0.26 ± 0.05 V from that of the stack with no layer, for an unknown cause. So the zero of these shifts is unsure by about that much, and those from the blank were mostly more negative than the measured ones.", "threshold_shift_of_all_cells_V": {"mean": -0.387, "standard_error": 0.07, "cells": 128, "mean_from_the_stack_with_no_layer": -0.122}, "r2SCAN": {"vacuum_step_hafnia_less_silica_eV": -1.145, "slab_gap_eV": 3.315, "highest_filled_state_shares": {"O": 0.95, "Si": 0.0, "Hf": 0.04, "Pa": 0.01, "La": 0.0}, "lowest_empty_state_shares": {"O": 0.13, "Si": 0.0, "Hf": 0.02, "Pa": 0.85, "La": 0.01}, "threshold_shift_V": -0.194, "largest_force_left_eV_per_angstrom": 0.166, "dopants": {"La": {"effective_coordination_number": 5.73, "oxygen_bond_angstrom": 2.449, "share_of_its_oxygens_on_Si": 0.13, "share_of_its_oxygens_on_Hf": 0.83}, "Pa": {"effective_coordination_number": 5.44, "oxygen_bond_angstrom": 2.163, "share_of_its_oxygens_on_Si": 0.27, "share_of_its_oxygens_on_Hf": 0.59}}, "Si_O_Si_bridges": 43, "oxygens_on_one_Si": 10, "O_O_bonds": 0}, "structure_from_the_learned_potentials": {"cell_angstrom": [10.5, 10.5, 30.0], "elements": "O Si O O O O Si O O O Si O O O Si O O Si O Si O Si O O O Si O Si Si O Si Si O O O O Si O O O O O Si O O O O O Si Si Si Si O O O O O O O O Si O O Si Si Si O O Si O Si O Hf O O O Hf Hf Hf O O O Hf Hf O O O Hf Hf O O Hf O O O O Hf O O Hf Hf Hf O O O O O O Hf O Hf O O O O O Hf O Hf Hf O Hf O Hf O O O O O O Hf O Hf O O O O O Hf Hf O O O O O Pa O O O O O O O O Pa O O O O O La O O La Pa La La Pa", "tags": "101011110110010110111010100010111101110000100001001010100100000101101100222222211122122112121111122112221122211121212121212121212211221212111211111111111111111111111111", "positions_angstrom": [[4.037, 0.325, 14.068], [9.276, 6.598, 8.937], [1.469, 10.245, 10.658], [2.996, 5.014, 5.22], [7.726, 1.99, 11.208], [8.268, 8.584, 12.296], [9.677, 4.578, 12.633], [9.157, 0.025, 10.266], [1.563, 6.036, 6.951], [9.017, 6.751, 10.542], [0.718, 3.56, 10.418], [9.256, 2.443, 7.504], [2.486, 1.594, 8.944], [5.655, 9.355, 12.812], [8.118, 1.306, 7.393], [0.503, 2.147, 11.12], [2.987, 3.05, 13.533], [5.619, 5.34, 8.491], [3.84, 0.478, 11.343], [2.826, 0.328, 10.012], [8.429, 3.636, 13.143], [3.418, 9.474, 7.474], [1.191, 10.14, 13.718], [8.483, 7.932, 8.418], [1.671, 7.714, 14.529], [4.455, 5.193, 5.923], [5.246, 6.572, 5.56], [1.819, 4.564, 6.287], [4.102, 10.029, 12.647], [4.248, 5.209, 7.581], [1.582, 8.671, 13.222], [2.115, 4.166, 12.803], [0.027, 2.737, 16.783], [2.629, 5.676, 13.15], [0.328, 7.123, 8.883], [6.355, 7.385, 11.036], [6.741, 8.802, 11.674], [0.892, 0.196, 17.374], [0.644, 3.569, 8.792], [4.739, 2.2, 7.637], [10.146, 8.079, 6.509], [4.772, 8.794, 6.898], [9.376, 7.4, 11.969], [6.522, 4.073, 7.972], [7.016, 1.912, 6.359], [3.622, 9.763, 9.077], [6.17, 6.789, 8.019], [6.678, 10.015, 10.629], [5.922, 2.996, 6.881], [5.887, 7.631, 6.645], [7.71, 0.697, 10.228], [8.675, 8.676, 6.993], [9.418, 4.133, 18.973], [8.685, 10.321, 7.042], [9.975, 4.445, 11.042], [0.257, 4.085, 6.184], [2.465, 3.141, 6.808], [9.291, 6.133, 13.003], [2.119, 8.528, 7.327], [7.323, 1.287, 8.808], [10.026, 3.853, 7.638], [3.101, 0.407, 6.741], [5.366, 3.873, 5.621], [5.986, 5.821, 11.313], [0.922, 7.451, 7.39], [7.212, 3.253, 12.052], [7.158, 4.673, 11.238], [9.201, 5.213, 8.038], [2.6, 6.369, 14.594], [5.118, 5.383, 10.017], [3.167, 1.871, 7.489], [7.318, 8.254, 6.155], [9.641, 2.416, 23.251], [8.286, 9.42, 24.711], [3.036, 5.916, 24.721], [8.286, 5.916, 24.712], [9.654, 5.915, 23.244], [6.984, 4.163, 24.35], [9.654, 9.417, 23.242], [9.062, 9.547, 21.142], [7.556, 8.31, 18.496], [6.888, 7.816, 14.697], [1.739, 7.666, 24.351], [6.991, 7.666, 24.342], [1.932, 7.373, 18.896], [8.228, 0.68, 22.761], [5.836, 2.418, 24.779], [0.185, 4.717, 16.57], [8.167, 7.712, 20.505], [2.978, 4.158, 22.77], [1.857, 5.417, 15.666], [1.731, 0.668, 24.358], [9.258, 1.014, 13.534], [3.747, 9.415, 21.025], [7.382, 5.744, 19.691], [6.584, 9.182, 20.643], [4.736, 2.385, 14.344], [0.584, 2.416, 24.78], [5.507, 4.164, 22.966], [5.208, 2.323, 18.189], [3.198, 4.146, 20.649], [4.402, 5.916, 23.248], [0.258, 4.164, 22.968], [5.846, 5.921, 24.771], [1.081, 0.3, 20.115], [9.449, 2.361, 21.045], [2.99, 7.668, 22.766], [5.506, 0.67, 22.966], [4.389, 2.418, 23.257], [5.208, 9.482, 16.704], [2.938, 0.752, 20.582], [4.295, 5.899, 21.123], [5.847, 9.415, 24.772], [9.714, 6.266, 17.483], [5.516, 7.668, 22.954], [5.324, 4.147, 15.178], [6.984, 0.669, 24.349], [1.809, 5.691, 20.777], [4.401, 9.418, 23.25], [6.457, 9.775, 15.199], [3.027, 2.419, 24.739], [3.131, 7.481, 20.548], [8.228, 4.157, 22.762], [8.272, 4.11, 20.658], [0.594, 5.92, 24.775], [9.888, 7.833, 19.544], [3.035, 9.419, 24.722], [4.145, 2.368, 21.167], [0.258, 0.67, 22.967], [2.976, 0.68, 22.772], [7.77, 5.096, 17.735], [6.434, 1.256, 14.844], [1.733, 4.163, 24.357], [8.278, 2.418, 24.73], [9.017, 0.686, 18.713], [0.268, 7.667, 22.958], [9.464, 5.874, 21.143], [8.241, 7.668, 22.757], [5.79, 9.13, 18.71], [0.338, 6.052, 19.43], [3.673, 0.762, 18.696], [0.594, 9.414, 24.773], [4.242, 3.988, 18.864], [4.493, 7.637, 19.011], [8.638, 4.563, 15.9], [6.197, 5.931, 14.822], [0.536, 4.114, 13.41], [6.894, 2.644, 20.471], [2.053, 4.14, 11.164], [1.424, 4.832, 18.14], [6.902, 3.272, 17.622], [4.262, 2.018, 16.417], [0.332, 8.142, 12.232], [3.083, 8.738, 12.58], [7.729, 0.677, 20.562], [5.84, 2.898, 12.754], [4.024, 6.73, 15.266], [6.258, 0.64, 18.817], [8.158, 10.096, 16.047], [1.87, 2.732, 20.001], [3.6, 5.918, 17.572], [6.193, 6.066, 16.963], [5.423, 5.806, 12.804], [9.663, 9.011, 17.548], [0.278, 1.819, 18.891], [8.507, 2.074, 15.527], [2.956, 0.09, 16.518], [10.378, 0.36, 12.018]]}, "structure_after_r2SCAN": {"cell_angstrom": [10.5, 10.5, 30.0], "elements": "O Si O O O O Si O O O Si O O O Si O O Si O Si O Si O O O Si O Si Si O Si Si O O O O Si O O O O O Si O O O O O Si Si Si Si O O O O O O O O Si O O Si Si Si O O Si O Si O Hf O O O Hf Hf Hf O O O Hf Hf O O O Hf Hf O O Hf O O O O Hf O O Hf Hf Hf O O O O O O Hf O Hf O O O O O Hf O Hf Hf O Hf O Hf O O O O O O Hf O Hf O O O O O Hf Hf O O O O O Pa O O O O O O O O Pa O O O O O La O O La Pa La La Pa", "tags": "101011110110010110111010100010111101110000100001001010100100000101101100222222211122122112121111122112221122211121212121212121212211221212111211111111111111111111111111", "positions_angstrom": [[3.828, 0.127, 14.029], [9.276, 6.598, 8.937], [1.42, 10.254, 10.591], [2.996, 5.014, 5.22], [7.087, 1.886, 11.306], [8.143, 8.429, 12.266], [9.798, 4.469, 12.588], [8.932, 0.074, 10.423], [1.563, 6.036, 6.951], [8.912, 6.661, 10.515], [0.75, 3.475, 10.398], [9.256, 2.443, 7.504], [2.486, 1.594, 8.944], [5.54, 9.21, 12.752], [8.118, 1.306, 7.393], [0.203, 2.118, 11.018], [3.035, 2.755, 13.499], [5.619, 5.34, 8.491], [3.79, 0.403, 11.346], [2.802, 0.313, 9.994], [8.637, 3.401, 12.905], [3.418, 9.474, 7.474], [1.08, 9.967, 13.665], [8.483, 7.932, 8.418], [1.53, 7.527, 14.442], [4.455, 5.193, 5.923], [5.246, 6.572, 5.56], [1.819, 4.564, 6.287], [3.983, 9.882, 12.606], [4.248, 5.209, 7.581], [1.478, 8.509, 13.152], [2.164, 3.887, 12.804], [0.028, 2.082, 16.594], [2.5, 5.449, 13.131], [0.328, 7.123, 8.883], [6.215, 7.244, 11.03], [6.635, 8.668, 11.613], [0.799, -0.467, 17.2], [0.644, 3.569, 8.792], [4.739, 2.2, 7.637], [10.146, 8.079, 6.509], [4.772, 8.794, 6.898], [9.284, 7.266, 11.961], [6.522, 4.073, 7.972], [7.016, 1.912, 6.359], [3.622, 9.763, 9.077], [6.17, 6.789, 8.019], [6.532, 9.851, 10.525], [5.922, 2.996, 6.881], [5.887, 7.631, 6.645], [7.459, 0.672, 10.277], [8.675, 8.676, 6.993], [9.284, 3.386, 18.821], [8.685, 10.321, 7.042], [10.22, 4.582, 11.03], [0.257, 4.085, 6.184], [2.465, 3.141, 6.808], [9.342, 5.999, 13.002], [2.119, 8.528, 7.327], [7.323, 1.287, 8.808], [10.026, 3.853, 7.638], [3.101, 0.407, 6.741], [5.366, 3.873, 5.621], [5.792, 5.71, 11.328], [0.922, 7.451, 7.39], [7.169, 3.2, 12.238], [7.008, 4.623, 11.449], [9.201, 5.213, 8.038], [2.428, 6.165, 14.566], [5.062, 5.249, 9.977], [3.167, 1.871, 7.489], [7.318, 8.254, 6.155], [9.436, 1.683, 23.076], [8.082, 8.687, 24.537], [2.831, 5.183, 24.547], [8.081, 5.182, 24.538], [9.449, 5.182, 23.07], [6.78, 3.43, 24.176], [9.449, 8.684, 23.068], [8.936, 8.819, 20.964], [7.516, 7.589, 18.309], [6.674, 7.276, 14.397], [1.534, 6.932, 24.176], [6.786, 6.933, 24.168], [1.803, 6.635, 18.731], [8.023, -0.053, 22.586], [5.632, 1.685, 24.604], [0.137, 4.085, 16.34], [8.063, 6.959, 20.321], [2.773, 3.425, 22.595], [1.674, 5.207, 15.617], [1.527, -0.065, 24.184], [9.049, 0.737, 13.379], [3.574, 8.703, 20.86], [7.247, 5.038, 19.469], [6.483, 8.449, 20.439], [4.67, 2.056, 14.564], [0.379, 1.683, 24.606], [5.302, 3.431, 22.792], [5.233, 1.699, 18.338], [3.016, 3.438, 20.506], [4.197, 5.183, 23.074], [0.053, 3.43, 22.793], [5.641, 5.188, 24.596], [0.937, -0.385, 19.855], [9.168, 1.609, 20.868], [2.785, 6.935, 22.592], [5.301, -0.063, 22.792], [4.185, 1.684, 23.083], [5.153, 8.889, 16.535], [2.767, 0.043, 20.43], [4.129, 5.187, 20.957], [5.642, 8.682, 24.598], [9.64, 5.566, 17.327], [5.312, 6.935, 22.78], [4.567, 3.947, 15.407], [6.78, -0.064, 24.175], [1.645, 4.985, 20.634], [4.196, 8.685, 23.076], [6.394, 9.203, 15.036], [2.823, 1.686, 24.564], [3.001, 6.776, 20.362], [8.024, 3.424, 22.588], [8.079, 3.396, 20.458], [0.39, 5.187, 24.6], [9.8, 7.105, 19.401], [2.83, 8.686, 24.548], [4.0, 1.653, 20.99], [0.053, -0.063, 22.793], [2.772, -0.053, 22.597], [7.708, 4.459, 17.51], [6.292, 0.715, 14.736], [1.528, 3.43, 24.183], [8.073, 1.685, 24.555], [8.929, 0.008, 18.562], [0.064, 6.934, 22.783], [9.278, 5.143, 20.961], [8.036, 6.935, 22.582], [5.732, 8.358, 18.485], [0.226, 5.316, 19.262], [3.581, 0.172, 18.599], [0.389, 8.68, 24.599], [4.112, 3.332, 18.784], [4.378, 6.944, 18.83], [8.638, 3.85, 15.753], [5.809, 5.448, 14.65], [0.577, 3.85, 13.411], [6.658, 1.994, 20.044], [2.161, 3.768, 11.166], [1.314, 4.063, 17.965], [6.753, 2.655, 17.351], [4.246, 1.493, 16.452], [0.226, 8.059, 12.136], [2.971, 8.59, 12.493], [7.633, -0.089, 20.37], [6.127, 3.146, 13.473], [3.85, 6.54, 15.232], [6.187, -0.138, 18.677], [8.097, 9.453, 15.877], [1.655, 2.035, 19.953], [3.498, 5.164, 17.401], [6.24, 5.547, 16.717], [4.984, 5.647, 12.684], [9.646, 8.33, 17.402], [0.175, 1.195, 18.687], [8.39, 1.45, 15.511], [2.914, -0.448, 16.391], [10.339, 0.279, 11.97]]}, "run_times": ["melt and quench of 2 cells with the learned potential PET-MAD, 64 runs (168 atoms): 1,933 to 6,230 s each on 4 vCPUs (AMD EPYC, Intel Xeon).", "r²SCAN relaxation, 128 runs (168 atoms): 371 to 2,107 s each on 16 vCPUs (AMD EPYC, Intel Xeon).", "HSE06 single point, 4 runs (168 atoms): 621 to 896 s each on 16 vCPUs (AMD EPYC, Intel Xeon)."]}